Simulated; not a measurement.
{"property": "capture of carriers at a defect's level", "host": "β-Ga₂O₃", "formula": "Ga2O3", "space_group": "C2/m", "defect": "Ca on a site of Ga next to Zr on a site of Ga", "symbol": "Ca_Ga–Zr_Ga", "level": "(+1/0)", "lies_on": "site 2 of Ga's 2 kinds (6 O at a mean 2.00 Å in the crystal) and site 2 of Ga's 2 kinds (6 O at a mean 2.00 Å in the crystal)", "series": ["Capture at the levels of Ca_Ga–Zr_Ga in β-Ga₂O₃", "Capture at the (+1/0) level of Ca_Ga in β-Ga₂O₃, alone and with a neighbouring defect", "Capture at the (+1/0) level of Zr_Ga in β-Ga₂O₃, alone and with a neighbouring defect"], "method": "Every value is calculated by DFT, and not measured, in our plane-wave PAW DFT code. Each is under its method's name: the screened hybrid HSE06; DD-r²SCAN, which is r²SCAN with a share of 1/ε∞ = 0.265 of unscreened exact exchange; the middle-range hybrid HISS; or plain r²SCAN, whose gap is too narrow. The cell has 170 sites, on r²SCAN's lattice, with one mean-value k-point and smooth cutoffs centred on 510 eV (HSE06 and HISS) and 540 eV (DD-r²SCAN and r²SCAN). Each charge's start came from a search of many sites, shapes and spins in r²SCAN and HSE06, on an earlier build. HSE06 relaxed those starts. To find two states that a downhill path joins, one charge's structure is then given the other charge and relaxed. Each method relaxed both states at those spins, and followed each along the line through the minima, with closed shells kept unpolarised. Lower electronic states were searched for at both minima's structures, and not at the other points. The points take a looser SCF tolerance than the default, which moved a test's energy by under 0.2 meV. Where the carrier leaves its orbital on the defect, the difference of the two curves is extended as a straight line. Levels have Kumagai and Oba's correction (Phys. Rev. B 89, 195205), and count from that method's own band edges. The ions beyond the cell are added, as a second vibration that a point charge displaces, to the relaxation energies, Huang–Rhys factors, light, barriers and cross-sections. Cross-sections follow Alkauskas, Yan and Van de Walle (Phys. Rev. B 90, 075202), on each method's anharmonic curves. All take HSE06's electron–phonon coupling with the bands within 26 meV of the edge, uncorrected for the cell's charge, and a point charge's Sommerfeld factor at HSE06's harmonic mean mass. That analysis is by our own code. There is no spin–orbit coupling, dispersion term, vibrational entropy or narrowing of the gap by vibrations.", "lab_check": {"result": "This kind missed most of the marks that were set before it was compared with measurements. Only its levels passed. The figures are HSE06's, mostly for Si, Ge and GaN, and no gate oxide or silicon nitride was checked.", "levels": "Passed in HSE06 and DD-r²SCAN, and missed in the other two. 55 of 57 were found, and missed by 0.13 eV on average (10% of the gap), and by up to 0.67. DD-r²SCAN's missed by 0.13, HISS's by 0.18 and r²SCAN's by 0.28. Differences within a host missed by 0.14 eV, which is 90% of their mean size, though those over 0.2 eV had the right sign in 93% of pairs. The only three in oxides (Ga₂O₃ and ZnO) were all about 0.4 eV too shallow (34 to 71% of their depth). HSE06's gaps of GaN and AlN are 8% too narrow, and the other hybrids' 5 to 16% too wide. Oxides' gaps may be further off.", "relaxation_energies": "Missed. 20 were too large by 0.17 eV on average (53% of the measured mean), as an offset and not a factor, and the other hybrids' were larger still. In GaN about 0.07 eV of that comes from how the measured ones are defined. Changes within a host were good to 28%, and those over 0.1 eV had the right sign in 96% of pairs. Ten phonon energies were 37% too low, largely as they leave out the ions beyond the cell.", "light": "Missed. All 16 energies were too low, by 0.45 eV on average (17%; DD-r²SCAN's missed by 12% and HISS's by 11%) and by up to 1.3 in ZnO, though changes over 0.2 eV within a host all had the right sign. Ten widths in GaN were within 11% on average, but their order was unreliable.", "cross_sections": "Missed badly. 30 of 44 got a value. The 16 that release under three times their relaxation energy were off by a median factor of 10, and by up to 10⁵. The other 14 were off by a median factor of about 6,000, and by up to 10¹⁰ or more, nearly all too low, as were all 7 at attractive centres.", "barriers": "Missed. The cross-sections' own had a value for only 11, which missed by 0.02 eV on average, or as much as their size. Of the 16 classical barriers on the curves, 8 were under 0.1 eV, and the rest were 0.12 to 2.3 eV. So a high barrier or a small cross-section here doesn't show that the real capture is slow."}, "known_error": "A random sample, of 69 levels of 25 defects, was repeated in HSE06 in a cell about twice as large, at one k-point. In gaps over 2 eV the levels moved by 0.3% of the gap on average, the relaxation energies by 1.5% of their mean and the barriers by 5% of theirs. In narrower gaps those were 1.3%, 7% and 27%, the last mostly in a few cases. Cross-sections typically moved under twofold, but at worst by over 10⁵ (in Ge). By the later, fuller set of those repeats, about one in nine distances between the minima, and one in seven Huang–Rhys factors, moved by 10% or more. Searching 26 crossings in all coordinates changed their barriers by about 20% of their mean, and lowered 5 by over 0.1 eV. In a small cell, VASP's HSE06 repeated 172 sums of the two relaxation energies to 0.3% of their mean in the wider gaps, and to 0.5% in the narrower. In one more it ended in another electronic state, and was 55% higher. A barrier that rests on an extended curve is rough. Searching 61 defects again, with three times the random moves, found a lower state at 7 of their 183 stable charges (4%).", "definitions": "Q is the mass-weighted distance along the straight line from the higher charge's minimum (x = 0) to the lower's (x = 1). A charge's relaxation energy is its energy at the other's structure above its own minimum. Its phonon energy is from the cell's curvature along Q about that minimum, and its Huang–Rhys factor counts the phonons in its relaxation. A barrier on the curves is the least classical energy at which the two states meet, with the carrier at its band's edge. Tunnelling or a crossing off the line can make a real activation energy far lower, and a repulsive centre's field adds to it. Marcus's is (released − λ)²/4λ, for the mean relaxation energy λ, where the two are within twofold. A capture is inverted if it releases more than the final charge's relaxation energy. Light's energies are vertical ones, between the level and that band's edge. They're given where they lie in the gap and both charges keep the carrier on the defect, and don't show that it glows. A width is at half height, for a Gaussian. It takes one vibration along the line for all those in the cell, and so is narrower than they would give wherever soft and stiff ones both take part. A cross-section is for direct capture by many phonons alone, into one final structure, and is the coefficient over √(3kT/m), with the density-of-states mass. It leaves out capture through excited or hydrogen-like states, other vibrations, Auger capture and light, so a real one can be far larger. The carrier is taken to be in its band, though many oxides trap holes by themselves. A host's atom between the sites, with an empty site beside it, has sometimes just swung aside by about 1 Å, with its bonds whole. A small v is a vacancy.", "notes_with_values_in_HSE06_unless_they_name_another_method": ["In this host HSE06 traps a hole with no defect, about 0.24 eV from its band's edge. So a defect binds one only by as much as its level is deeper than that.", "Some of these results are doubtful; see the notes after them."], "band_gap_eV": {"HSE06": 4.21, "DD-r²SCAN": 5.54, "HISS": 5.39, "r²SCAN": 3.02}, "level_above_valence_band_eV": {"HSE06": 0.49, "DD-r²SCAN": 1.27, "HISS": 1.11, "r²SCAN": -0.09}, "distance_between_the_minima_u½Å": {"HSE06": 2.86, "DD-r²SCAN": 3.0, "HISS": 3.07, "r²SCAN": 0.88}, "longest_move_of_an_atom_Å": {"HSE06": 0.23, "DD-r²SCAN": 0.25, "HISS": 0.25, "r²SCAN": 0.05}, "part_of_each_relaxation_energy_from_ions_beyond_the_cell_eV": 0.3, "states": [{"charge": 1, "net_spin_μB": 1, "structure_in_HSE06": "One Ca lies on a 6-fold site of Ga, with 6 O at 2.15 to 2.31 Å. One Zr lies on a 6-fold site of Ga, with 6 O at 1.96 to 2.18 Å. Those two atoms are 3.15 Å apart.", "relaxation_is_a_rough_one_from_an_extended_curve_in": "HSE06 and r²SCAN", "relaxation_energy_eV": {"HSE06": 0.94, "DD-r²SCAN": 1.22, "HISS": 1.33, "r²SCAN": 0.36}, "phonon_energy_meV": {"HSE06": 28, "DD-r²SCAN": 30, "HISS": 30, "r²SCAN": 24}, "Huang_Rhys_factor": {"HSE06": 27.0, "DD-r²SCAN": 35.0, "HISS": 38.0, "r²SCAN": 6.6}}, {"charge": 0, "net_spin_μB": 0, "structure_in_HSE06": "One Ca lies on a 6-fold site of Ga, with 6 O at 2.16 to 2.35 Å. One Zr lies on a 6-fold site of Ga, with 6 O at 1.95 to 2.18 Å. Those two atoms are 3.16 Å apart.", "relaxation_energy_eV": {"HSE06": 1.32, "DD-r²SCAN": 1.47, "HISS": 1.53, "r²SCAN": 0.42}, "phonon_energy_meV": {"HSE06": 34, "DD-r²SCAN": 35, "HISS": 35, "r²SCAN": 36}, "Huang_Rhys_factor": {"HSE06": 34.0, "DD-r²SCAN": 37.0, "HISS": 39.0, "r²SCAN": 7.1}}], "electron_capture": {"reaction": "Ca_Ga–Zr_Ga(+1) + e⁻ → Ca_Ga–Zr_Ga(0)", "centre": "attractive", "energy_released_eV": {"HSE06": 3.71, "DD-r²SCAN": 4.27, "HISS": 4.29, "r²SCAN": 3.11}, "barrier_rests_on_an_extended_curve_in": "r²SCAN", "barrier_on_the_curves_eV": {"r²SCAN": "2.2 to over 2.5, by where the extension begins"}, "Marcus's_barrier_eV": {"HSE06": 1.48, "DD-r²SCAN": 1.59, "HISS": 1.43, "r²SCAN": "over 2.5"}, "emitted_light_eV": {"HSE06": 2.39, "DD-r²SCAN": 2.8, "HISS": 2.76, "r²SCAN": 2.69}, "its_width_at_0_K_eV": {"HSE06": 0.57, "DD-r²SCAN": 0.58, "HISS": 0.59, "r²SCAN": 0.41}, "absorbed_light_that_frees_the_carrier_eV": {"DD-r²SCAN": 5.49}, "doubts_on_the_cross_section": "An attractive centre often captures much faster through its hydrogen-like states.", "direct_multiphonon_cross_section_at_300_K_cm²": {"HSE06": "under 1e-24", "DD-r²SCAN": "under 1e-24", "HISS": "under 1e-24"}, "in_HSE06": {"coupling_eV_per_u½Å": 0.0054, "coupling_taken_at": "Ca_Ga–Zr_Ga(+1)", "Sommerfeld_factor_at_300_K": 7.7}}, "hole_capture": {"reaction": "Ca_Ga–Zr_Ga(0) + h⁺ → Ca_Ga–Zr_Ga(+1)", "centre": "neutral", "energy_released_eV": {"HSE06": 0.49, "DD-r²SCAN": 1.27, "HISS": 1.11, "r²SCAN": -0.09}, "barrier_rests_on_an_extended_curve_in": "HSE06, DD-r²SCAN and r²SCAN", "barrier_on_the_curves_eV": {"HSE06": 0.07, "DD-r²SCAN": 0.0, "HISS": 0.01}, "Marcus's_barrier_eV": {"HSE06": 0.09, "DD-r²SCAN": 0.0, "HISS": 0.02, "r²SCAN": 0.15}, "emitted_light_eV": {"DD-r²SCAN": 0.06}, "absorbed_light_that_frees_the_carrier_eV": {"HSE06": 1.82, "DD-r²SCAN": 2.74, "HISS": 2.63, "r²SCAN": 0.33}, "doubts_on_the_cross_section": "A value over 1.1e-14 cm² passes what s-wave scattering allows at 300 K, so it only shows that the capture is very fast.", "direct_multiphonon_cross_section_at_300_K_cm²": {"HSE06": 4.8e-15, "DD-r²SCAN": 5.3e-14, "HISS": 3.6e-14, "r²SCAN": 1.6e-17}, "its_range_among_the_hybrids_in_decades": 1.0, "in_HSE06": {"coupling_eV_per_u½Å": 0.037, "coupling_taken_at": "Ca_Ga–Zr_Ga(+1)", "Sommerfeld_factor_at_300_K": 1.0, "coefficient_at_300_K_cm³_per_s": 2.9e-08, "cross_section_cm²": {"150 K": 3.7e-15, "450 K": 5.8e-15}, "its_activation_energy_near_300_K_eV": 0.01}}, "agreement_between_methods": {"the_level_lies": {"in the gap's lower half": "HSE06, DD-r²SCAN and HISS", "outside the gap": "r²SCAN"}, "the_lower_barrier_on_the_curves_is": {"the hole's": "HSE06, DD-r²SCAN and HISS"}, "the_electron's_capture_is": {"inverted": "HSE06, DD-r²SCAN, HISS and r²SCAN"}, "the_hole's_capture_is": {"not inverted": "HSE06, HISS and r²SCAN", "inverted": "DD-r²SCAN"}, "range_of_λ_among_the_hybrids_as_percent_of_its_mean": 23}, "atoms_in_HSE06": {"orbital_that_takes_the_carrier": "By Löwdin's projections at x = 0.5 and one k-point, which can make like atoms differ, it has 66% on O10 (mostly p) and 10% on O13 (mostly p), and 4% on the half of the atoms that is furthest from the defect.", "bonds_and_near_distances_that_change_most_Å_from_+1_to_0": ["O10–Ga1 2.072 → 1.890", "O10–Ca1 2.291 → 2.166", "Ga1–O14 1.952 → 2.064", "Ga2–O10 1.907 → 1.797", "O12–Ga3 2.102 → 2.034", "Ga1–O9 1.994 → 2.046"], "columns": "atom | place at x = 0, in Å from the defect's middle | move to x = 1, in Å | moments at x = 0 and 1, in μB | Bader charges likewise", "nearest_atoms": ["Ca1 | 0.00 -1.58 0.00 | 0.01 -0.02 -0.02 | 0.01 0.00 | 1.59 1.57", "Zr1 | 0.00 1.58 0.00 | 0.01 -0.01 0.00 | 0.00 0.00 | 2.73 2.72", "O2 | 0.37 3.20 -1.17 | 0.00 -0.01 0.00 | 0.00 0.00 | -1.35 -1.35", "O3 | -2.02 1.54 -0.34 | 0.00 0.00 0.00 | 0.00 0.00 | -1.36 -1.36", "O4 | -0.10 0.14 1.55 | 0.00 0.01 0.01 | 0.00 0.00 | -1.38 -1.38", "O5 | 2.01 1.57 0.74 | 0.00 0.01 0.00 | 0.00 0.00 | -1.37 -1.38", "O6 | -2.11 -1.49 -0.38 | -0.01 0.00 0.02 | 0.00 0.00 | -1.36 -1.37", "O7 | -0.14 3.16 1.49 | 0.01 -0.01 -0.01 | 0.00 0.00 | -1.37 -1.38", "O8 | 2.09 -1.52 0.83 | 0.00 0.02 0.02 | 0.00 0.00 | -1.37 -1.37", "O9 | -0.09 -3.23 1.52 | 0.00 0.01 0.02 | 0.00 0.00 | -1.36 -1.36", "O10 | 0.43 -3.38 -1.35 | 0.09 0.06 0.11 | 0.79 0.00 | -0.82 -1.36", "Ga1 | 0.03 -4.71 0.19 | 0.02 0.09 -0.14 | 0.01 0.00 | 2.05 2.05", "O11 | -1.85 -4.51 -0.32 | -0.05 -0.03 0.03 | 0.04 0.00 | -1.32 -1.34", "Ga2 | -0.14 -3.08 -3.14 | 0.07 -0.02 0.22 | 0.01 0.00 | 1.98 1.97", "O12 | 1.95 -4.58 0.73 | 0.02 -0.02 0.03 | 0.01 0.00 | -1.35 -1.35", "O13 | 2.77 -4.51 -2.31 | 0.09 -0.04 -0.03 | 0.06 0.00 | -1.31 -1.34", "O14 | -0.12 -6.14 1.51 | 0.00 0.03 -0.05 | 0.00 0.00 | -1.35 -1.35", "Ga3 | 1.81 -6.09 2.18 | -0.02 0.02 -0.03 | 0.00 0.00 | 2.05 2.05"]}, "curves_in_HSE06": {"columns": "x | Q in u½Å | the cell's energy in eV above its own minimum, of Ca_Ga–Zr_Ga(+1) | of Ca_Ga–Zr_Ga(0). Brackets mark a point that the curve leaves out, as one charge's electrons are changing their state there or before it, and a dash one that wasn't obtained.", "points": ["-1.86 | -5.32 | 2.599 | 6.929", "-1.36 | -3.88 | 1.397 | 4.962", "-0.89 | -2.53 | 0.598 | 3.325", "-0.44 | -1.24 | 0.145 | 2.017", "0.00 | 0.00 | 0.000 | 1.026", "0.25 | 0.71 | 0.047 | 0.593", "0.50 | 1.43 | 0.181 | 0.271", "0.75 | 2.14 | 0.373 | 0.070", "1.00 | 2.86 | (0.546) | 0.000", "1.36 | 3.88 | (0.763) | 0.152", "1.71 | 4.87 | – | 0.614", "2.05 | 5.86 | – | 1.413", "2.41 | 6.87 | – | 2.613"]}, "host_crystal": {"primitive_cell_Å": ["0.0000 3.0398 0.0000", "-1.3888 0.0000 5.6410", "6.1283 -1.5199 0.0022"], "supercell_matrix": [[-2, -2, -1], [-4, 1, 0], [1, -1, -2]], "nearest_image_Å": 12.6, "means_over_directions_in_r²SCAN": {"optical_permittivity": 3.78, "static_permittivity": 11.0, "mean_longitudinal_optical_phonon_meV": 80}, "masses_of_one_band_and_valley_in_HSE06": {"electron": {"density_of_states": 0.27, "harmonic_mean": 0.27}, "hole": {"density_of_states": 3.7, "harmonic_mean": 3.6}}}, "notes_on_the_results": {"notes_with_values_in_HSE06_unless_they_name_another_method": ["In DD-r²SCAN the carrier changes its orbital on the defect between the minima. The curves keep to one orbital, so barriers beyond that change are less sure.", "In r²SCAN the level lies outside the gap, so one of the two charges would give up its carrier to a band."]}, "run_times": ["HSE06 relaxation and search for lower electronic states in our DFT code, 3 runs (170 atoms): 20 to 30 s each on one H100.", "HSE06 in our DFT code: both charges' relaxations, the points of both curves, and the searches for lower electronic states (170 atoms): 235 s on one H100.", "HSE06 relaxation of the perfect supercell, and band edges in the primitive cell, in our DFT code (170 atoms): 19 s on one H200.", "HSE06 electron–phonon couplings with the band edges in our DFT code (170 atoms): 168 s on one H100.", "DD-r²SCAN in our DFT code: both charges' relaxations, the points of both curves, and the searches for lower electronic states (170 atoms): 301 s on one H100.", "DD-r²SCAN relaxation of the perfect supercell, and band edges in the primitive cell, in our DFT code (170 atoms): 17 s on one H200.", "HISS in our DFT code: both charges' relaxations, the points of both curves, and the searches for lower electronic states (170 atoms): 302 s on one H100.", "HISS relaxation of the perfect supercell, and band edges in the primitive cell, in our DFT code (170 atoms): 51 s on one H200.", "r²SCAN in our DFT code: both charges' relaxations, the points of both curves, and the searches for lower electronic states (170 atoms): 904 s on 32 vCPUs (Intel Xeon 6975P-C).", "r²SCAN relaxation of the perfect supercell, and band edges in the primitive cell, in our DFT code (170 atoms): 20 s on 32 vCPUs (AMD EPYC)."]}